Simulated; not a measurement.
{"formula": "PbGa2Se2S2", "space_group": "Cccm", "property": "spin–orbit splittings at the band edges", "method": {"name": "r²SCAN with spin–orbit coupling", "program": "dft", "known_error": "In our tests on 11 semiconductors with no atom heavier than tellurium, r²SCAN's split-off energies were typically 5% under the measured ones (in Carrier and Wei, arXiv:cond-mat/0403409), while its gaps are usually too narrow, and its spin splittings have had only one test against measurement (Sakano et al., arXiv:1205.3005)."}, "notes": ["The bands, and so the gap, were made self-consistent with spin–orbit coupling, with no atom moved.", "The crystal has an inversion, which with time reversal keeps every level twofold, so no band's spins are split.", "Coordinates of k are in the reciprocal axes of the conventional cell.", "The remaining notes are on the crystal's structure and ground state.", "The gap in r²SCAN+rVV10 is typically 20 to 30% too narrow, by our tests.", "With spin–orbit coupling a gap in r²SCAN+rVV10 is usually too narrow, so it needn't be nearer the real one than the gap without."], "values": {"r²SCAN_gap_without_the_coupling_eV": 2.47, "r²SCAN_gap_with_the_coupling_eV": 2.11, "valence_top_at": "near k = (0.1, 1, 0)", "conduction_bottom_at": "near k = (0.1, 1, 0)", "valence_spin_splitting_meV": 0, "valence_spin_splitting_coefficient_α_eV_Å": 0, "conduction_spin_splitting_meV": 0, "conduction_spin_splitting_coefficient_α_eV_Å": 0}, "structure": {"cell": {"a": 6.144, "b": 10.493, "c": 10.685}, "sites": [["Pb", "4a", 0, 0, 0.25], ["Ga", "8l", 0.0061, 0.2644, 0], ["Se", "8k", 0.25, 0.25, 0.3287], ["S", "8l", 0.2286, 0.0853, 0]], "relaxed_in": "r²SCAN+rVV10", "starting_structure": "a calculated one, made by putting other elements into a structure from the Materials Project or the Crystallography Open Database and relaxing it with the learned potential PET-OMat"}, "ground_state": {"method": "r²SCAN+rVV10", "program": "dft", "energy_above_hull_meV_per_atom": 16, "magnetic_order": "none"}, "notes_on_the_results": {"notes": ["Without the coupling, neither edge is a threefold level that lies clear of the other bands, so no split-off energy is given."]}, "run_times": {"this_property": ["r²SCAN single point, 2 runs (14 atoms): 16 s (32 k-points) and 33 s (108 k-points) on 4 vCPUs (Intel Xeon).", "r²SCAN single point with band energies (14 atoms, 32 k-points, bands at 57 k-points): 5 s on 16 vCPUs (AMD EPYC).", "r²SCAN single point with band energies, 3 runs (14 atoms, 32 k-points): from 24 s (bands at 17 k-points) to 30 s (bands at 29 k-points) on 4 vCPUs (Intel Xeon), summing to 78 s.", "r²SCAN+SOC single point with band energies (14 atoms, 32 k-points, with a search for the band edges over many further k-points): 30 s on 16 vCPUs (Intel Xeon).", "Together these used 18 vCPU-minutes."]}}